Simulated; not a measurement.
{"formula": "Sc2W4Si5", "space_group": "Ibam", "property": "electric field gradients and quadrupole couplings", "method": {"name": "r²SCAN", "program": "dft", "known_error": "In our tests on 74 crystals, 83 quadrupole couplings of various elements lay typically 10% from the measured ones, and within 25% four times in five, though small ones can be far off."}, "notes": ["The gradients are for atoms at rest. Vzz is the tensor's principal value of largest size. A coupling is the size of eQVzz/h, for the isotope's tabulated quadrupole moment Q (Stone, IAEA, INDC(NDS)-0833, 2021). A site's number counts its element's sites in the structure's order.", "Spin–orbit coupling is left out, which can move the gradients at and beside W. In our tests it moved some heavy elements' by next to nothing, and Bi's in Bi₂Se₃ by over half.", "We haven't compared a gradient at W1 and W2 with measurement, so the known error doesn't cover it."], "caution": "Some of these results are doubtful; see the notes after them.", "structure": {"cell": {"a": 7.809, "b": 16.652, "c": 5.131}, "sites": [["Sc", "8j", 0.119, 0.1429, 0], ["W", "8g", 0, 0.3096, 0.25], ["W", "8j", 0.2468, 0.4378, 0], ["Si", "4a", 0, 0, 0.25], ["Si", "8j", 0.0798, 0.5623, 0], ["Si", "8j", 0.2039, 0.7893, 0]], "relaxed_in": "r²SCAN", "starting_structure": "a guess, made by putting other elements into another crystal's structure, and relaxing or resizing it with learned potentials"}, "values": {"sites": {"Sc": {"Vzz_1e21_V_per_m2": -1.25, "asymmetry": 0.77, "Vzz_axis": "along c", "isotope": "45Sc", "quadrupole_coupling_size_MHz": 6.67, "highest_NQR_line_MHz": 1.34}, "W1": {"Vzz_1e21_V_per_m2": -23.3, "asymmetry": 0.48}, "W2": {"Vzz_1e21_V_per_m2": -25.4, "asymmetry": 0.79}, "Si1": {"Vzz_1e21_V_per_m2": 3.56, "asymmetry": 0.97}, "Si2": {"Vzz_1e21_V_per_m2": -4.96, "asymmetry": 0.78}, "Si3": {"Vzz_1e21_V_per_m2": 3.18, "asymmetry": 0.91}}}, "ground_state": {"method": "r²SCAN", "program": "dft", "energy_above_hull_meV_per_atom": 37, "magnetic_order": "none"}, "notes_on_the_results": {"notes": ["At W1, W2, Si1, Si2 and Si3, a coarser mesh of k-points may change the gradient by up to a quarter, or by 0.04 × 10²¹ V/m² where it is small.", "Where the asymmetry is near 1, Vzz's sign and axis say little."]}, "run_times": {"this_property": ["r²SCAN single point with electric field gradients, 2 runs (22 atoms): 15 s (320 k-points) and 22 s (648 k-points) on 16 vCPUs (AMD EPYC)."]}}